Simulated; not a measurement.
{"formula": "NaTlCaCl4", "space_group": "Imma", "property": "electric field gradients and quadrupole couplings", "method": {"name": "r²SCAN+rVV10", "program": "dft", "known_error": "In our tests on 74 crystals, 83 quadrupole couplings of various elements lay typically 10% from the measured ones, and within 25% four times in five, though small ones can be far off."}, "notes": ["The gradients are for atoms at rest. Vzz is the tensor's principal value of largest size. A coupling is the size of eQVzz/h, for the isotope's tabulated quadrupole moment Q (Stone, IAEA, INDC(NDS)-0833, 2021). A site's number counts its element's sites in the structure's order.", "Spin–orbit coupling is left out, which can move the gradients at and beside Tl. In our tests it moved some heavy elements' by next to nothing, and Bi's in Bi₂Se₃ by over half.", "We haven't compared a gradient at Tl with measurement, so the known error doesn't cover it.", "The remaining notes are on the crystal's structure and ground state.", "Without spin–orbit coupling, the gap in r²SCAN+rVV10 of a halide of Tl or Pb is typically about 10% too narrow.", "With spin–orbit coupling a gap in r²SCAN+rVV10 is usually too narrow, so it needn't be nearer the real one than the gap without."], "caution": "Some of these results are doubtful; see the notes after them.", "values": {"sites": {"Na": {"Vzz_1e21_V_per_m2": -0.71, "asymmetry": 0.9, "isotope": "23Na", "quadrupole_coupling_size_MHz": 1.79, "highest_NQR_line_MHz": 1.01}, "Tl": {"Vzz_1e21_V_per_m2": 3.68, "asymmetry": 0.4}, "Ca": {"Vzz_1e21_V_per_m2": 1.75, "asymmetry": 0.59, "isotope": "43Ca", "quadrupole_coupling_size_MHz": 1.72, "highest_NQR_line_MHz": 0.356}, "Cl1": {"Vzz_1e21_V_per_m2": -2.2, "asymmetry": 0.48, "Vzz_axis": "at 19° to its shortest bond (to Na)", "isotope": "35Cl", "quadrupole_coupling_size_MHz": 4.34, "highest_NQR_line_MHz": 2.25}, "Cl2": {"Vzz_1e21_V_per_m2": 1.78, "asymmetry": 0.92, "Vzz_axis": "along c (towards a neighbouring Ca)", "isotope": "35Cl", "quadrupole_coupling_size_MHz": 3.51, "highest_NQR_line_MHz": 1.99}}}, "structure": {"cell": {"a": 8.428, "b": 9.609, "c": 10.014}, "sites": [["Na", "4a", 0, 0, 0], ["Tl", "4e", 0, 0.25, 0.686], ["Ca", "4c", 0.25, 0.25, 0.25], ["Cl", "8h", 0, 0.0663, 0.2673], ["Cl", "8i", 0.2036, 0.25, -0.0169]], "relaxed_in": "r²SCAN+rVV10", "starting_structure": "a calculated one from the Alexandria database"}, "ground_state": {"method": "r²SCAN+rVV10", "program": "dft", "energy_above_hull_meV_per_atom": 65, "magnetic_order": "none"}, "notes_on_the_results": {"notes": ["By Löwdin's projections, Cl1's p orbital along the axis of Vzz holds 1.89 electrons, and the two across it 1.84 each on average; Cl2's p orbital along the axis of Vzz holds 1.82 electrons, and the two across it 1.88 each on average. These counts move charge from anions to cations, so they compare only between sites with like neighbours, and to about 0.03 electron. In our tests an imbalance of under 0.2 electron followed the gradient poorly.", "Where the asymmetry is near 1, Vzz's sign and axis say little.", "The remaining notes are on the crystal's structure and ground state.", "The crystal's relaxation moved far from the starting structure."]}, "run_times": {"this_property": ["r²SCAN+rVV10 single point with electric field gradients (14 atoms, 96 k-points): 34 s on 4 vCPUs (Intel Xeon).", "r²SCAN+rVV10 single point (14 atoms, 96 k-points): 58 s on 4 vCPUs (Intel Xeon).", "Together these used 6.1 vCPU-minutes."]}}